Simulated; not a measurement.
{"guest": "As", "face": "NiSi(111)", "about": "As in place of Si, from the face inwards. That bears on whether it gathers at the face of a growing film of NiSi, or is buried in it. The face was cut from the crystal with a = 5.16, b = 3.36, c = 5.60 Å, with Ni and Si outermost.", "method": "Plane-wave PAW DFT in VASP 6.6.1, with its usual datasets at 450 eV. rev-vdW-DF2 made the structures, from the proposals of the learned potential PET-MAD. RPBE, BEEF-vdW and r²SCAN+rVV10 are single points on those, with all lengths scaled to each one's own lattice. The face is an ideal one, in a small cell with no other defect, and energies are electronic unless they say otherwise. The slab is Ni36Si40, 10.7 Å thick with its lowest 26 atoms held, in a cell of 0.77 nm² by 24.3 Å. Its k-mesh is 2×3 shifted for structures and 4×5 shifted for energies, which are extrapolated from a Gaussian smearing of 0.2 eV, and have a dipole correction. The slab's runs have no spin, and each state was tested for a magnet from one start in rev-vdW-DF2. As the clean slab relaxed, an atom moved by 0.33 Å from the ideal cut. Against rev-vdW-DF2's, lengths are +1.0% in RPBE, +0.5% in BEEF-vdW, -0.8% in r²SCAN+rVV10. The guest is counted from AsH3 less 3/2 H2, in the gas, and the atom that it replaces from solid Si, which needn't be in equilibrium with this compound.", "search": "One Si atom was replaced in each of 4 of its planes. At each site, PET-MAD relaxed 32 starts up to 1.5 Å off the site, and DFT the lowest one or two that stayed within 2.4 Å of it and left the other atoms on theirs. Any structure in which whole planes of the film had slid was set aside, even if lower, since these values are for the unfaulted film. The guest may be lower between the atoms, on top of the face, or where a neighbour has filled the site, none of which is sought here, and nor is any barrier.", "known_errors": ["Our check against measurements, mostly quoted ones, had only lone atoms in pure metals, with no halogen and only two on a lattice site. It added the interstitials' zero-point energies. For the deepest H's energy against the enthalpy of solution in the bulk, in 14 cases (H), rev-vdW-DF2 was off by a mean 0.11 eV (24% of their mean size), and by 21% in the changes between them, which met our mark. The first figure is 42% in RPBE, 52% in BEEF-vdW and 23% in r²SCAN+rVV10. For the face's state against the deepest, beside the enthalpy of segregation, in 15 cases (C, S, Si and H), rev-vdW-DF2 was off by a mean 0.29 eV (23% of their mean size), and by 56% in the changes between them, which missed our mark. The first figure is 25% in RPBE, 25% in BEEF-vdW and 30% in r²SCAN+rVV10. Those on a lattice site were off by 0.70 eV (50%) and 0.75 eV (79%), against measurements that we had marked beforehand as weak.", "In random samples, the differences between a case's states and tops moved by a mean 0.01 eV (1% of their mean size) and at most 0.10 eV, in 174 cases, with two more k-points each way in rev-vdW-DF2. Lone atoms' formation energies then moved by a mean 0.01 eV (1% of their mean size) and at most 0.14 eV, in 171 cases. The Bader charges' grid wasn't tested.", "Our DFT code, a second code with its own datasets, differed on the energies between states and tops by a mean 0.02 eV (1% of their mean size) and at most 0.14 eV, in 122 cases, and in r²SCAN+rVV10 by a mean 0.02 eV (1% of their mean size) and at most 0.15 eV, in 122 cases. It didn't repeat the formation energies.", "On lattice sites, a larger slab moved those differences in rev-vdW-DF2 by a mean 0.11 eV (13% of their mean size) and at most 0.53 eV, in 18 cases, and the formation energies by a mean 0.09 eV (5% of their mean size) and at most 0.59 eV, in 20 cases.", "Between the atoms, a larger slab moved those differences in rev-vdW-DF2 by a mean 0.08 eV (4% of their mean size) and at most 0.37 eV, in 9 cases, and the formation energies by a mean 0.05 eV (4% of their mean size) and at most 0.20 eV, in 9 cases.", "With three times the starts, on the same potential, 1 of 119 states and 1 of 15 tops were new or over 0.05 eV lower."], "sites": [{"site_under_the_outermost_atoms_Å": 0.0, "the_guest_lies": "in the site", "formation_energy_eV": {"rev-vdW-DF2": -1.34, "RPBE": -0.91, "BEEF-vdW": -1.29, "r²SCAN+rVV10": -1.26, "range": "0.43 eV, 36% of their mean size", "signs": "agree"}, "energy_over_that_at_4.9_Å_eV": {"rev-vdW-DF2": -1.2, "RPBE": -1.24, "BEEF-vdW": -1.27, "r²SCAN+rVV10": -1.3, "range": "0.10 eV, 8% of their mean size", "signs": "agree"}, "in_rev-vdW-DF2": {"move_off_the_site_Å": 0.3, "height_over_the_clean_face's_outermost_atoms_Å": 0.28, "nearest_neighbours_Å": {"Ni": [2.39, 2.44, 2.49, 2.49], "Si": [2.65]}, "bader_charge_e": -0.06, "largest_move_of_a_film_atom_Å": 0.05, "it_and_its_neighbours_Å": "As 0.00 0.00 0.28; Ni 0.88 -2.06 -0.54; Ni -2.37 0.17 -0.29; Ni -0.47 1.51 -1.65; Ni 1.85 0.16 -1.39; Si -1.47 -2.01 -0.62"}}, {"site_under_the_outermost_atoms_Å": 0.3, "the_guest_lies": "in the site", "formation_energy_eV": {"rev-vdW-DF2": -1.08, "RPBE": -0.65, "BEEF-vdW": -1.02, "r²SCAN+rVV10": -0.97, "range": "0.43 eV, 46% of their mean size", "signs": "agree"}, "energy_over_that_at_4.9_Å_eV": {"rev-vdW-DF2": -0.94, "RPBE": -0.98, "BEEF-vdW": -1.01, "r²SCAN+rVV10": -1.02, "range": "0.08 eV, 8% of their mean size", "signs": "agree"}, "in_rev-vdW-DF2": {"move_off_the_site_Å": 0.26, "height_over_the_clean_face's_outermost_atoms_Å": -0.03, "nearest_neighbours_Å": {"Ni": [2.31, 2.35, 2.52, 2.61], "Si": [2.65]}, "bader_charge_e": -0.13, "largest_move_of_a_film_atom_Å": 0.09, "it_and_its_neighbours_Å": "As 0.00 0.00 -0.03; Ni 0.11 2.26 -0.52; Ni 2.22 0.73 -0.29; Ni -0.78 -1.75 -1.68; Ni 0.18 0.53 -2.57; Si -2.51 -0.82 -0.29"}}, {"site_under_the_outermost_atoms_Å": 2.5, "the_guest_lies": "in the site", "formation_energy_eV": {"rev-vdW-DF2": -0.15, "RPBE": 0.34, "BEEF-vdW": -0.01, "r²SCAN+rVV10": 0.04, "range": "0.49 eV, 363% of their mean size", "signs": "differ"}, "energy_over_that_at_4.9_Å_eV": {"rev-vdW-DF2": 0.0, "RPBE": 0.01, "BEEF-vdW": 0.01, "r²SCAN+rVV10": 0.0, "range": "0.01 eV, of values near zero", "signs": "too near zero to tell"}, "in_rev-vdW-DF2": {"move_off_the_site_Å": 0.04, "height_over_the_clean_face's_outermost_atoms_Å": -2.43, "nearest_neighbours_Å": {"Ni": [2.29, 2.33, 2.38, 2.41, 2.42, 2.45], "Si": [2.73]}, "bader_charge_e": -0.03, "largest_move_of_a_film_atom_Å": 0.1, "it_and_its_neighbours_Å": "As 0.00 0.00 -2.43; Ni -0.29 0.27 -0.18; Ni 1.72 0.12 -4.00; Ni -2.37 0.14 -2.64; Ni 0.75 -2.22 -3.00; Ni -0.65 1.50 -4.22; Ni 1.60 1.67 -1.62; Si -1.58 -2.10 -3.16"}}, {"site_under_the_outermost_atoms_Å": 4.9, "the_guest_lies": "in the site", "formation_energy_eV": {"rev-vdW-DF2": -0.14, "RPBE": 0.34, "BEEF-vdW": -0.01, "r²SCAN+rVV10": 0.04, "range": "0.48 eV, 362% of their mean size", "signs": "differ"}, "in_rev-vdW-DF2": {"move_off_the_site_Å": 0.03, "height_over_the_clean_face's_outermost_atoms_Å": -4.91, "nearest_neighbours_Å": {"Ni": [2.32, 2.35, 2.38, 2.41, 2.41, 2.43], "Si": [2.74, 2.75]}, "bader_charge_e": -0.05, "largest_move_of_a_film_atom_Å": 0.07, "it_and_its_neighbours_Å": "As 0.00 0.00 -4.91; Ni 1.73 0.10 -6.45; Ni -0.12 0.28 -2.57; Ni -2.36 0.10 -5.14; Ni 0.77 -2.21 -5.48; Ni -0.63 1.47 -6.71; Ni 1.61 1.65 -4.15; Si 0.66 -1.96 -3.11; Si -1.58 -2.10 -5.72"}}], "run_times": ["rev-vdW-DF2 single points on a crystal at several volumes in VASP, 2 runs (2 to 8 atoms): 395 to 1,259 s each on 16 vCPUs (AMD EPYC).", "RPBE single points on a crystal at several volumes in VASP, 2 runs (2 to 8 atoms): 23 to 200 s each on 16 vCPUs (AMD EPYC).", "BEEF-vdW single points on a crystal at several volumes in VASP, 2 runs (2 to 8 atoms): 395 to 592 s each on 16 vCPUs (AMD EPYC).", "r²SCAN+rVV10 single points on a crystal at several volumes in VASP, 2 runs (2 to 8 atoms): 367 to 719 s each on 16 vCPUs (AMD EPYC).", "a search with the learned potential PET-MAD, 5 runs (76 atoms): 58 to 90 s each on 16 vCPUs (AMD EPYC).", "rev-vdW-DF2 relaxation of a slab in VASP, with the learned potential PET-MAD choosing the steps, 6 runs (76 atoms): 525 to 814 s each on 16 vCPUs (AMD EPYC, Intel Xeon).", "rev-vdW-DF2 single point on a slab in VASP, with Bader's charges by critic2, 5 runs (76 atoms): 653 to 939 s each on 16 vCPUs (AMD EPYC, Intel Xeon).", "RPBE, BEEF-vdW and r²SCAN+rVV10 single points on a slab in VASP, 5 runs (76 atoms): 3,671 to 3,943 s each on 16 vCPUs (AMD EPYC).", "rev-vdW-DF2 test for spin in VASP, 5 runs (76 atoms): 2,450 to 5,000 s each on 16 vCPUs (AMD EPYC, Intel Xeon).", "rev-vdW-DF2 relaxation of a molecule, and its single points in four functionals, in VASP, 2 runs (2 to 4 atoms): 132 to 254 s each on 16 vCPUs (AMD EPYC)."]}